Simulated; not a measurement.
{"formula": "Cu5Mn2O10", "space_group": "P-1", "property": "band gap", "method": {"name": "HSE06, without phonons or spin–orbit coupling", "program": "dft", "known_error": "In our tests on 44 magnetic insulators of 3d metals, HSE06 missed the measured gap, mostly an edge of absorption, by 0.7 eV on average, and was usually too wide."}, "notes": ["Whether the gap is direct is judged in the zone of the magnetic cell, which is twice as large as the crystal's primitive cell and folds its bands.", "Excitations within a partly filled d shell can absorb light far below this gap.", "The remaining notes are on the crystal's structure and ground state.", "r²SCAN binds monovalent Cu in oxides too weakly against divalent Cu and the metal, by about 0.1 eV for each Cu atom in our test against measurement. So it makes Cu₂O unstable against CuO and Cu, though the real one is stable.", "r²SCAN+U can choose the wrong magnetic order, or give one to a crystal that really has none."], "values": {"band_gap_eV": 2.79, "gap_type": "indirect, but nearly direct", "least_direct_gap_eV": 2.8, "sizes_of_the_largest_moments_within_atomic_spheres_μB": {"Mn": 1.55, "Cu": 0.72, "O": 0.15}}, "structure": {"cell": {"a": 5.219, "b": 5.29, "c": 7.739, "alpha": 91.47, "beta": 97.78, "gamma": 110.62}, "sites": [["Cu", "1a", 0, 0, 0], ["Cu", "2i", 0.2418, 0.1246, 0.6447], ["Cu", "2i", 0.4322, 0.7292, 0.9229], ["Mn", "2i", 0.1392, 0.4481, 0.2928], ["O", "2i", 0.1195, 0.1624, 0.3991], ["O", "2i", 0.1624, 0.4936, 0.7413], ["O", "2i", 0.2333, 0.38, 0.0935], ["O", "2i", 0.3075, 0.0328, 0.8842], ["O", "2i", 0.3876, 0.7243, 0.3872]], "relaxed_in": "r²SCAN+U (U = 1.7 eV on Mn)", "starting_structure": "a calculated one from the Open Quantum Materials Database"}, "ground_state": {"method": "r²SCAN+U", "program": "dft", "energy_above_hull_meV_per_atom": 162, "band_gap_eV": 0.82, "magnetic_order": "antiferromagnetic"}, "run_times": {"this_property": ["HSE06 single point with band energies (34 atoms, 24 k-points, bands at 5 k-points, spin-polarised): 84 s on 32 vCPUs (AMD EPYC)."]}}